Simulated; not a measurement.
{"formula": "Fe2OF3", "space_group": "Amm2", "property": "effective masses", "method": {"name": "r²SCAN+U without spin–orbit coupling or phonons, as the bare bands' conductivity masses, averaged over each edge's carriers at 300 K", "program": "The DFT code and BoltzTraP2 26.3.1"}, "notes": ["A carrier's mass is the harmonic mean over directions.", "The distance to the next band is the least at one k-point, among the states within 0.1 eV of the edge.", "A density-of-states mass is that of one band with both spins which would hold as many carriers.", "The moments are held in their order, which a real crystal may have lost at 300 K. Another order, even of nearly the same energy, can halve or double a heavy mass.", "Values are capped at 50 mₑ. A heavier mass is only rough, and the interpolation's noise can make it far too light.", "These masses can depend strongly on the U, and with the same U two codes differed by a quarter in one of our tests. Real carriers in such a crystal may hop as small polarons, which are left out.", "Coordinates of k are in the reciprocal axes of the conventional cell.", "The remaining notes are on the crystal's structure and ground state.", "In our tests on five chlorides and bromides, the gap in r²SCAN with a U was up to 1.5 eV too narrow. We have tested no fluoride, whose gap may be several eV too narrow.", "r²SCAN+U can choose the wrong magnetic order, or give one to a crystal that really has none."], "caution": "Some of these results are doubtful; see the notes after them.", "values": {"electron_mass_mₑ": 24, "electron_masses_by_direction_mₑ": {"along a": 17, "along b": 30, "along c": 32}, "electron_density_of_states_mass_mₑ": 11, "effective_density_of_conduction_states_at_300_K_per_cm3": 9.5e+20, "conduction_bottom_at": "zone-boundary point k = (0.5, 1, 0)", "distance_to_the_next_conduction_band_of_its_spin_eV": 0.04, "distance_to_the_conduction_bottom_of_the_other_spin_eV": 2.31, "hole_mass_mₑ": 7.7, "hole_masses_by_direction_mₑ": {"along a": 2.6, "along b": "over 50", "along c": "over 50"}, "hole_density_of_states_mass_mₑ": 15, "effective_density_of_valence_states_at_300_K_per_cm3": 1.4e+21, "valence_top_at": "zone-boundary point k = (0.5, 1, 0)", "distance_to_the_next_valence_band_of_its_spin_eV": 2.46, "distance_to_the_valence_top_of_the_other_spin_eV": 1.43}, "structure": {"cell": {"a": 3.099, "b": 6.841, "c": 6.569}, "sites": [["Fe", "2a", 0, 0, 0], ["Fe", "2b", 0.5, 0, 0.4593], ["O", "2a", 0, 0, 0.2927], ["F", "2a", 0, 0, 0.6868], ["F", "4e", 0.5, 0.2115, 0.9887]], "relaxed_in": "r²SCAN+U (U = 2.5 eV on Fe)", "starting_structure": "a calculated one from the Open Quantum Materials Database"}, "ground_state": {"method": "r²SCAN+U", "program": "dft", "energy_above_hull_meV_per_atom": 29, "magnetic_order": "ferrimagnetic"}, "notes_on_the_results": {"notes": ["Holes, whose edge lies at the zone-boundary point k = (0.5, 1, 0): 2.56 mₑ along a, 1800 along b and 3300 along c, with a harmonic mean of 7.68. Their density-of-states mass, that of one band with both spins which would hold as many carriers as all their valleys do, is 14.8 mₑ. At the edge's own wavevector, the next band of its spin lies 2.48 eV lower. Among the states within 0.1 eV of the edge, that vertical distance falls to about 2.46 eV. The other spin's edge lies about 1.43 eV lower.", "The remaining notes are on the crystal's structure and ground state.", "The crystal's relaxation began in space group Pm with 6 atoms in the primitive cell, and ended within 0.03 Å of the higher symmetry of space group Amm2.", "In rougher runs, whose k-points may differ, another magnetic order lies only 2.7 meV per Fe above the one that is given, and has a gap in r²SCAN+U that is about 0.5 eV wider."], "on_the_method": {"known_error": "We have no test on magnets or on bands as narrow as its electrons' and holes', whose masses depend strongly on the functional and the U, and whose real carriers often hop as small polarons."}}, "run_times": {"this_property": ["r²SCAN+U single point with band energies, 4 runs (6 atoms, 512 k-points, spin-polarised): from 11 s (bands at 288 k-points) to 17 s (bands at 320 k-points) on 16 vCPUs (AMD EPYC), summing to 60 s.", "r²SCAN+U single point with band energies (6 atoms, 512 k-points, bands at 1 k-point, spin-polarised): 22 s on 4 vCPUs (AMD EPYC).", "BoltzTraP2, band interpolation and Boltzmann transport (6 atoms, 3 bands, 472 irreducible k-points): 6 s on 4 vCPUs (AMD EPYC).", "Together these used 18 vCPU-minutes."]}}